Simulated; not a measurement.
{"formula": "SnTaO3", "space_group": "C2", "property": "Seebeck coefficient against doping and temperature", "of": {"carriers": "holes"}, "method": {"name": "Boltzmann equation at a constant relaxation time, on r²SCAN's bands with spin–orbit coupling", "program": "The DFT code and BoltzTraP2 26.3.1", "known_error": "In our tests on six undoped semimetals at 300 K, it had the wrong sign in four, and missed the measured coefficients by 9 to 177 μV/K. In later tests with the DFT code on ScAs and WSi₂, whose bands overlap by over 1 eV, it had the right signs, and missed their small coefficients by up to 7 μV/K. In our tests on 18 doped crystals with gaps under 1 eV in r²SCAN, it missed 76 measured coefficients by 24 μV/K in the median, and nine in ten by under 100."}, "notes": ["BoltzTraP2 interpolated the bands from 459 k-points that symmetry leaves distinct, and misses further points near the edges by about 7 meV.", "Each mass is that of one parabolic band with as many holes and the same conductivity or Seebeck coefficient. Those are of the holes alone, and count the undoped crystal's own among them.", "While one sign of carrier conducts, the coefficient depends on how the relaxation time changes with energy, and not on its length. The second set of values has scattering in proportion to the density of states, which in doped crystals missed measurements by more, nearly always falling short, and sometimes had the wrong sign. Among undoped semimetals it had the measured sign in CoSi, NbP, NbAs, TaAs and ScAs, but on r²SCAN's bands not in Fe₂VAl.", "Doping only moves the Fermi level in the static crystal's bands, which is crude at 10²¹ per cm³. Phonon drag and polarons are left out, and whether the crystal can be so doped or so heated isn't calculated."], "caution": "Some of these results are doubtful; see the notes after them.", "values": {"seebeck_coefficient_microvolt_per_K": null}, "structure": {"cell": {"a": 5.303, "b": 9.185, "c": 7.049, "beta": 103.35}, "sites": [["Sn", "2a", 0, 0, 0], ["Sn", "2a", 0, 0.3326, 0], ["Ta", "2b", 0, 0.1632, 0.5], ["Ta", "2b", 0, 0.5016, 0.5], ["O", "4c", 0.0486, 0.3298, 0.3336], ["O", "4c", 0.1436, 0.0267, 0.3299], ["O", "4c", 0.1517, 0.6284, 0.3395]], "relaxed_in": "r²SCAN", "starting_structure": "a calculated one from the Alexandria database"}, "ground_state": {"method": "r²SCAN", "program": "dft", "energy_above_hull_meV_per_atom": 108, "magnetic_order": "none"}, "notes_on_the_results": {"notes": ["The interpolation puts a band edge 46 meV beyond every calculated level, which is more than our check allows. So the figures are only a guide, and aren't counted as this crystal's values.", "The undoped crystal's own electrons and holes change the coefficient by 10 μV/K or more up to 10¹⁹ per cm³ at 300 K, up to 10²⁰ at 600 K and up to 10²⁰ at 900 K, and the second set's often at heavier doping and lower temperature too. Those values, of which some even have their sign reversed, hang on the overlap, and on giving electrons and holes the same relaxation time. r²SCAN can close a real gap. HSE06 gives these bands a gap of 0.05 eV.", "The bands have an overlap of 0.01 eV, against a gap or overlap of under 0.05 eV without spin–orbit coupling. A narrow gap or an overlap can change much with the method, and these results with it.", "Within 0.3 eV of their top, the valence bands have maxima at a point near k = (0.04, 0.01, −0.47) (2 valleys, in one spin–orbit branch). Here k is in the reciprocal axes of the conventional cell. Valleys with a barrier of under 15 meV between them count as one. Where the coupling parts the spins, a valley that is named for a point may lie beside it.", "If the real crystal has a gap, even HSE06 may leave it too narrow or closed, since the structure was relaxed without one, which can move the bonds that set it.", "The undoped values hang on the overlap, and the coefficient above all on the assumption that electrons and holes have the same relaxation time.", "The values without an axis are for grains of all orientations side by side. In so low a symmetry the axes are the conductivity's principal ones, which are found anew at each doping and temperature. It can conduct under 5% as well along the third as it does at best, so the coefficient there is of little use, and a few carriers of the other sign can set it.", "The highest power factor is sought among the dopings of 10¹⁷ to 10²¹ per cm³ that give the coefficient the carriers' own sign, and leave the Fermi level within 0.5 eV of the overlap. At 600 and 900 K it is still rising at one of those limits. At 300, 600 and 900 K its coefficient is under 100 μV/K in size, so the carriers' own conduction of heat would leave a poor thermoelectric.", "The remaining notes are on the crystal's structure and ground state.", "The ground state's bands, in r²SCAN, touch or overlap only slightly, and that functional can close a real gap."]}, "run_times": {"this_property": ["r²SCAN+SOC single point with band energies, 4 runs (10 atoms, 324 k-points): from 38 s (bands at 121 k-points) to 48 s (bands at 165 k-points) on 16 vCPUs (AMD EPYC), summing to 2.9 min.", "BoltzTraP2, band interpolation and Boltzmann transport (10 atoms, 6 bands, 459 irreducible k-points): 30 s on 4 vCPUs (AMD EPYC).", "BoltzTraP2, band interpolation and search for valleys (10 atoms, 6 bands, 459 irreducible k-points): 30 s on 4 vCPUs (AMD EPYC).", "Together these used 50 vCPU-minutes."]}}